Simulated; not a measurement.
{"series": "Guests making the same hops into vacancies of amorphous Ru₇₂B₂₈, in which only the guest changes", "guest": "Au", "host": "amorphous Ru₇₂B₂₈", "what": "One Au atom on a site of Ru, hopping into a vacancy of that site's element beside it. A real glass needn't diffuse by vacancies, which can close up, above all when it's warm.", "method": "Plane-wave PAW DFT in our DFT code, in neutral cells at the host's own lattice, with a Gaussian smearing of 0.1 eV and no vibrational terms. r²SCAN relaxed the atoms to about 0.025 eV/Å, and ran climbing-image elastic bands to 0.06, at the one k-point (¼, ¼, ¼) and without the program's default test that a top has only one unstable direction. Its energies are single points with a search for lower electronic states, on a shifted 2×2×2 mesh, with a smooth cutoff centred on 510 eV, and are extrapolated to no smearing. PBEsol and RPBE have the same structures, scaled to the host's volume in that functional, with no relaxation or search of their own, so a very low barrier can come out negative. They start from r²SCAN's state, or for a foreign guest from V to Ni afresh, with a moment on it.", "search": "The learned potential PET-MAD-S 1.6 tried 24 random vacancies, each with up to three of its nearest like atoms. 24 stayed open at both ends of a hop with a barrier, and each took its easiest such hop. r²SCAN ran 12 of them for the host's own atom, and these are among those that it confirmed. So they aren't a fair sample of all its sites, and probably favour that atom over a guest. A guest starts from that atom's band. The potential also relaxed three bowed paths for it, and r²SCAN ran the lowest that went another way, if that was about as low. Other neighbours' hops, and the vacancy's way back round the guest, weren't tried.", "definitions": "The substitution energy is that of exchanging a host atom for the guest, with both elements as reservoirs. It and the binding count from any lower state to which the host relaxed once its atom was put back (host_settled_by_eV). A vacancy's formation energy is against its own element too. The binding is positive where the guest makes the vacancy cheaper to form. The barrier is the path's top over its start. The activation over the host's own atom is the guest's barrier, less that atom's on the same hop and less the binding. An element's reference is its crystal, relaxed in each functional: face-centred cubic Au; hexagonal close-packed Ru. A rate is (kT/h) exp(−barrier/kT), with that prefactor assumed, for a guest that is already at the start. It ignores the hop back, and so is no rate of diffusion. Neighbours lie within 0.45 Å of the sum of the two covalent radii. Charges and volumes are Bader's, and are null where the program warned of unstable basins at or beside the guest, and for Be, whose charges proved erratic. Moments are Hirshfeld's, and in a host that is otherwise no magnet a small one on the cell alone may be an artefact. atoms_near lists those within 3.6 Å of the guest, by their x, y and z from it in Å. band is at the one k-point, and gives each image's distance of the guest from its start in Å, and its energy in eV. Of the other bands, an unfinished one was usually stopped as too high, so its top is no saddle, and one to no well ends under 0.05 eV below its top. band's_warnings are the program's own codes. estimated_change_at_a_relaxed_volume_eV comes from the pressures and the bulk modulus, and isn't included in any value.", "lab_check": "This missed its check. In 16 cases in Pd–Cu–Si and Fe–Ni–B glasses, changes between guests in the main method's mean activation over the host's own atom were set against those in measured activation energies of diffusion (as tabulated by Faupel et al., Rev. Mod. Phys., 2003). They were off by a mean of 0.92 eV, or 105% of their measured size, and 20 of the 45 over 0.3 eV had the right sign. No barrier, binding, substitution energy or vacancy's energy was checked by itself.", "known_errors": "Sites differ, and one guest's barriers in one host scatter by a median 60% of their mean. A missed path leaves a barrier too high. Twice as many bowed paths from another seed moved 48 barriers by a mean of 0.000 eV (0.0% of their mean size). Going from the one k-point to the mesh moved 1309 barriers of voids and vacancies by a mean of 0.05 eV (5% of their mean size), and a 3×3×3 mesh then moved 16 voids' barriers by a mean of 0.02 eV (1% of their mean size). VASP's r²SCAN, on the same structures, differed from 23 barriers by a mean of 0.005 eV (0.5% of their mean size). The test of a top's order left 13 voids' barriers unchanged, 12 of them in metallic glasses. Three more, in trial cells of nitrides, gave no comparison, as the repeat found a lower start. No larger cell was tried.", "the_host": {"cells": "3 periodic cells with no surface, chosen from four or five for a low energy and no strong Bragg peak, though so small a cell can be partly ordered or demixed. Learned potentials quenched them from the melt (NEP89, under 1 GPa, at about 10, 40 and 600 K/ps). The learned PET-MAD-S 1.6 annealed each briefly and kept whichever of 270 or more local disturbances, swaps of unlike atoms among them, lowered it, and r²SCAN relaxed it to about zero stress. Such a glass can still settle further, and a deposited film can be more porous, less pure or crystalline.", "atoms_in_a_cell": {"B": 30, "Ru": 78}, "in_r²SCAN_without_spin": {"density_g_cm3": 10.73, "one_cell's_rough_bulk_modulus_GPa": 310, "states_at_the_Fermi_level_per_eV_and_atom": 0.76, "mean_Bader_charges_e": {"B": -0.12, "Ru": 0.05}}}, "over_the_hops": {"on_Ru_sites": {"substitution_energy_eV": {"count": 4, "mean": {"r²SCAN": 1.14, "PBEsol": 1.08, "RPBE": 1.1}, "r²SCAN's_range": [0.96, 1.45], "r²SCAN's_standard_error": 0.11, "methods'_agreement_beyond_0.05_eV": {"on_each_member's_sign": {"agree": 4, "disagree": 0}, "on_each_pair's_order": {"agree": 5, "disagree": 0, "too_close_to_tell": 1}}}, "binding_to_the_vacancy_eV": {"count": 3, "mean": {"r²SCAN": 0.42, "PBEsol": 0.47, "RPBE": 0.4}, "r²SCAN's_range": [0.31, 0.49], "r²SCAN's_standard_error": 0.06, "methods'_agreement_beyond_0.05_eV": {"on_each_member's_sign": {"agree": 3, "disagree": 0}, "on_each_pair's_order": {"agree": 2, "disagree": 0, "too_close_to_tell": 1}}}, "barrier_eV": {"count": 3, "mean": {"r²SCAN": 0.54, "PBEsol": 0.55, "RPBE": 0.47}, "r²SCAN's_range": [0.36, 0.76], "r²SCAN's_standard_error": 0.12, "methods'_agreement_beyond_0.05_eV": {"on_each_member's_sign": {"agree": 3, "disagree": 0}, "on_each_pair's_order": {"agree": 3, "disagree": 0}}}, "activation_over_the_host's_own_atom_eV": {"count": 3, "mean": {"r²SCAN": -0.76, "PBEsol": -0.81, "RPBE": -0.72}, "r²SCAN's_range": [-1.26, -0.35], "r²SCAN's_standard_error": 0.26, "methods'_agreement_beyond_0.05_eV": {"on_each_member's_sign": {"agree": 3, "disagree": 0}, "on_each_pair's_order": {"agree": 3, "disagree": 0}}}}}, "hops": [{"hop": 1, "cell": 1, "between_sites_of": "Ru", "no_barrier": "The guest hardly rests at its start, as its path rises by under 0.05 eV, on the band or in the single points.", "no_binding": "The pair falls from its start with hardly any barrier, so that is no resting place.", "doubts": ["Some of these results are doubtful; see the notes after them."], "substitution_energy_eV": {"r²SCAN": 1.17, "PBEsol": 1.12, "RPBE": 1.15}, "barrier_of_the_host's_own_atom_eV": {"r²SCAN": 0.53, "PBEsol": 0.41, "RPBE": 0.45}, "vacancy's_formation_energy_with_no_guest_eV": {"r²SCAN": 1.32, "PBEsol": 1.59, "RPBE": 1.26}, "in_r²SCAN": {"with_no_vacancy": {"distance_from_the_site_Å": 0.1, "neighbours": {"B": {"count": 2, "shortest_Å": 2.12, "mean_Å": 2.26}, "Ru": {"count": 9, "shortest_Å": 2.67, "mean_Å": 2.79}}, "charge_e": -0.47, "volume_Å³": 16.9, "moment_μB": 0.0}, "at_the_start": {"neighbours": {"B": {"count": 2, "shortest_Å": 2.15, "mean_Å": 2.25}, "Ru": {"count": 9, "shortest_Å": 2.71, "mean_Å": 2.93}}, "charge_e": -0.31, "volume_Å³": 19.0, "moment_μB": 0.0, "atoms_near": "B 1.22 1.14 1.36; B -0.84 1.89 -1.11; Ru -1.63 -1.97 -0.89; Ru -0.02 0.70 -2.69; Ru 1.29 2.47 -0.40; Ru -0.37 0.43 2.79; Ru -2.61 0.54 -1.04; Ru -2.14 -1.07 1.66; B -0.62 -2.87 0.69; Ru 1.92 -1.09 2.13; Ru 3.07 0.79 0.27; Ru -1.98 2.11 1.44; Ru 0.16 -2.07 -2.70; B 1.11 -3.12 1.18"}}, "notes_on_the_results": {"doubts": ["At the start, a host atom lies over 1 Å from its place in the hop of the host's own atom."]}}, {"hop": 2, "cell": 1, "between_sites_of": "Ru", "doubts": ["Some of these results are doubtful; see the notes after them."], "barrier_eV": {"r²SCAN": 0.36, "PBEsol": 0.32, "RPBE": 0.26}, "end_over_start_eV": {"r²SCAN": 0.31, "PBEsol": 0.33, "RPBE": 0.26}, "substitution_energy_eV": {"r²SCAN": 0.96, "PBEsol": 0.93, "RPBE": 0.92}, "binding_to_the_vacancy_eV": {"r²SCAN": 0.47, "PBEsol": 0.55, "RPBE": 0.45}, "activation_over_the_host's_own_atom_eV": {"r²SCAN": -0.67, "PBEsol": -0.8, "RPBE": -0.65}, "barrier_of_the_host's_own_atom_eV": {"r²SCAN": 0.56, "PBEsol": 0.57, "RPBE": 0.46}, "vacancy's_formation_energy_with_no_guest_eV": {"r²SCAN": 1.85, "PBEsol": 2.08, "RPBE": 1.79}, "log10_of_the_hop's_rate_per_s": {"100 °C": {"r²SCAN": 8.1, "PBEsol": 8.6, "RPBE": 9.4, "spread": 1.3}, "400 °C": {"r²SCAN": 10.5, "PBEsol": 10.8, "RPBE": 11.2, "spread": 0.7}}, "in_r²SCAN": {"with_no_vacancy": {"distance_from_the_site_Å": 0.1, "neighbours": {"B": {"count": 2, "shortest_Å": 2.36, "mean_Å": 2.49}, "Ru": {"count": 10, "shortest_Å": 2.6, "mean_Å": 2.79}}, "charge_e": -0.41, "volume_Å³": 16.6, "moment_μB": 0.0}, "at_the_start": {"neighbours": {"B": {"count": 2, "shortest_Å": 2.33, "mean_Å": 2.38}, "Ru": {"count": 8, "shortest_Å": 2.63, "mean_Å": 2.79}}, "charge_e": -0.33, "volume_Å³": 18.0, "moment_μB": 0.0, "atoms_near": "B -1.04 -1.71 -1.20; B -1.72 -0.12 -1.72; Ru 2.23 1.29 -0.52; Ru 0.17 -1.32 2.33; Ru 0.32 -0.49 -2.64; Ru -1.81 0.70 1.95; Ru -1.97 1.78 -0.78; Ru 1.41 1.43 1.94; Ru -2.75 -1.06 -0.05; Ru -0.15 2.98 0.41; B 2.85 -0.32 0.93; B 2.29 -0.95 -2.21; B 2.17 -1.87 1.80; Ru -1.22 -3.14 0.49; Ru 0.39 2.50 -2.30; B -0.24 0.63 3.44"}, "at_the_top": {"neighbours": {"B": {"count": 4, "shortest_Å": 2.32, "mean_Å": 2.42}, "Ru": {"count": 7, "shortest_Å": 2.71, "mean_Å": 2.86}}, "charge_e": -0.2, "volume_Å³": 17.6, "moment_μB": 0.0, "atoms_near": "B -1.99 -0.50 -1.08; B 1.88 0.91 1.10; B 1.33 0.18 -2.11; B 1.29 -0.77 2.01; Ru -0.66 0.70 -2.53; B 0.68 -2.58 -0.48; Ru -0.94 -0.12 2.57; Ru 1.22 2.46 -0.42; Ru -0.79 -2.07 -1.84; Ru 2.40 -1.60 0.41; Ru 0.15 -2.48 1.63; Ru -2.20 -1.99 0.62; B -2.67 1.02 -1.61; Ru 3.06 0.62 -1.01; Ru 0.45 2.58 2.05"}, "moving_most_across_the_top": "the guest", "at_the_end": {"neighbours": {"B": {"count": 5, "shortest_Å": 2.27, "mean_Å": 2.4}, "Ru": {"count": 9, "shortest_Å": 2.73, "mean_Å": 2.89}}, "charge_e": -0.25, "volume_Å³": 17.0, "moment_μB": 0.0}, "jump_Å": 2.04, "neighbours_left_behind": 6, "other_atoms_that_moved_over_1_Å": [], "band": [[0.0, 0.0], [0.1, 0.01], [0.2, 0.02], [0.3, 0.01], [0.6, 0.08], [1.1, 0.2], [1.4, 0.33], [1.5, 0.36], [1.8, 0.34], [1.9, 0.28], [2.0, 0.23]], "moved_with_spin": false, "rise_in_the_cell's_pressure_from_start_to_top_GPa": 0.12, "estimated_change_at_a_relaxed_volume_eV": {"barrier": 0.0}}, "notes_on_the_results": {"doubts": ["The end lies under 0.05 eV below the top, on the band or in the single points, so the guest may fall straight back."]}}, {"hop": 3, "cell": 2, "between_sites_of": "Ru", "barrier_eV": {"r²SCAN": 0.5, "PBEsol": 0.5, "RPBE": 0.44}, "end_over_start_eV": {"r²SCAN": 0.43, "PBEsol": 0.39, "RPBE": 0.34}, "substitution_energy_eV": {"r²SCAN": 0.99, "PBEsol": 0.87, "RPBE": 0.96}, "binding_to_the_vacancy_eV": {"r²SCAN": 0.49, "PBEsol": 0.48, "RPBE": 0.46}, "activation_over_the_host's_own_atom_eV": {"r²SCAN": -0.35, "PBEsol": -0.33, "RPBE": -0.36}, "barrier_of_the_host's_own_atom_eV": {"r²SCAN": 0.37, "PBEsol": 0.34, "RPBE": 0.35}, "vacancy's_formation_energy_with_no_guest_eV": {"r²SCAN": 1.36, "PBEsol": 1.6, "RPBE": 1.32}, "log10_of_the_hop's_rate_per_s": {"100 °C": {"r²SCAN": 6.1, "PBEsol": 6.1, "RPBE": 7.0, "spread": 0.9}, "400 °C": {"r²SCAN": 9.4, "PBEsol": 9.4, "RPBE": 9.9, "spread": 0.5}}, "in_r²SCAN": {"with_no_vacancy": {"distance_from_the_site_Å": 0.0, "neighbours": {"B": {"count": 1, "shortest_Å": 2.32, "mean_Å": 2.32}, "Ru": {"count": 10, "shortest_Å": 2.59, "mean_Å": 2.71}}, "charge_e": -0.43, "volume_Å³": 15.8, "moment_μB": 0.0}, "at_the_start": {"neighbours": {"B": {"count": 1, "shortest_Å": 2.23, "mean_Å": 2.23}, "Ru": {"count": 9, "shortest_Å": 2.64, "mean_Å": 2.74}}, "charge_e": -0.37, "volume_Å³": 17.2, "moment_μB": 0.0, "atoms_near": "B -1.87 0.73 -0.98; Ru 1.59 -0.71 1.98; Ru -0.38 -2.36 1.16; Ru 2.11 0.29 -1.61; Ru -0.26 1.97 -1.83; Ru 1.61 -2.16 -0.50; Ru -1.68 2.09 0.66; Ru -2.61 -0.52 0.83; Ru 2.13 1.72 0.56; Ru 0.43 1.66 2.41; B 0.12 0.12 -3.03; B -2.71 -0.77 -1.32; B -1.83 0.93 2.37; Ru -0.80 -0.59 3.28"}, "at_the_top": {"neighbours": {"B": {"count": 3, "shortest_Å": 2.24, "mean_Å": 2.38}, "Ru": {"count": 10, "shortest_Å": 2.62, "mean_Å": 2.95}}, "charge_e": -0.26, "volume_Å³": 17.7, "moment_μB": 0.0, "atoms_near": "B -1.54 1.58 -0.34; B -2.38 -0.03 -0.55; B 0.60 0.70 -2.28; Ru 0.00 -1.74 1.95; Ru 2.10 -1.55 0.37; Ru -2.20 0.04 1.66; Ru 2.50 0.86 -0.83; Ru 0.21 2.58 -1.06; Ru -1.64 0.91 -2.37; B -0.25 -0.71 -3.02; Ru -0.07 -3.17 -0.25; Ru -1.19 2.64 1.41; Ru 1.90 -0.06 2.64; Ru 1.86 -1.08 -2.45; Ru -2.39 -2.30 0.57"}, "moving_most_across_the_top": "the guest", "at_the_end": {"neighbours": {"B": {"count": 3, "shortest_Å": 2.27, "mean_Å": 2.33}, "Ru": {"count": 9, "shortest_Å": 2.64, "mean_Å": 2.87}}, "charge_e": -0.24, "volume_Å³": 17.2, "moment_μB": 0.0}, "jump_Å": 1.63, "neighbours_left_behind": 4, "other_atoms_that_moved_over_1_Å": [], "band": [[0.0, 0.0], [0.1, 0.02], [0.2, 0.1], [0.5, 0.28], [0.8, 0.48], [1.1, 0.53], [1.4, 0.49], [1.6, 0.44]], "moved_with_spin": false, "rise_in_the_cell's_pressure_from_start_to_top_GPa": -0.04, "estimated_change_at_a_relaxed_volume_eV": {"barrier": 0.0}}}, {"hop": 4, "cell": 3, "between_sites_of": "Ru", "doubts": ["Some of these results are doubtful; see the notes after them."], "barrier_eV": {"r²SCAN": 0.76, "PBEsol": 0.82, "RPBE": 0.71}, "end_over_start_eV": {"r²SCAN": 0.2, "PBEsol": 0.11, "RPBE": 0.18}, "substitution_energy_eV": {"r²SCAN": 1.45, "PBEsol": 1.41, "RPBE": 1.36}, "binding_to_the_vacancy_eV": {"r²SCAN": 0.31, "PBEsol": 0.38, "RPBE": 0.3}, "activation_over_the_host's_own_atom_eV": {"r²SCAN": -1.26, "PBEsol": -1.3, "RPBE": -1.15}, "barrier_of_the_host's_own_atom_eV": {"r²SCAN": 1.7, "PBEsol": 1.74, "RPBE": 1.56}, "vacancy's_formation_energy_with_no_guest_eV": {"r²SCAN": 1.11, "PBEsol": 1.45, "RPBE": 1.13}, "log10_of_the_hop's_rate_per_s": {"100 °C": {"r²SCAN": 2.7, "PBEsol": 1.8, "RPBE": 3.3, "spread": 1.5}, "400 °C": {"r²SCAN": 7.5, "PBEsol": 7.0, "RPBE": 7.8, "spread": 0.8}}, "in_r²SCAN": {"with_no_vacancy": {"distance_from_the_site_Å": 0.1, "neighbours": {"B": {"count": 2, "shortest_Å": 2.21, "mean_Å": 2.32}, "Ru": {"count": 10, "shortest_Å": 2.64, "mean_Å": 2.84}}, "charge_e": -0.37, "volume_Å³": 16.8, "moment_μB": 0.0}, "at_the_start": {"neighbours": {"B": {"count": 3, "shortest_Å": 2.16, "mean_Å": 2.32}, "Ru": {"count": 8, "shortest_Å": 2.59, "mean_Å": 2.79}}, "charge_e": -0.37, "volume_Å³": 17.4, "moment_μB": 0.0, "atoms_near": "B -0.79 0.73 -1.88; B 1.74 1.19 0.92; B 0.11 -1.46 2.01; Ru -1.90 -0.71 1.62; Ru 0.62 2.24 -1.31; Ru 1.31 -2.13 -1.16; Ru 2.21 -0.81 1.50; Ru -2.37 -1.10 -0.99; Ru 2.65 0.57 -0.91; Ru -0.73 -2.79 0.42; Ru -0.08 2.51 1.61; B 1.75 -0.59 -2.47; Ru -0.06 0.30 3.28; B -1.46 2.42 -1.93"}, "at_the_top": {"neighbours": {"B": {"count": 2, "shortest_Å": 2.14, "mean_Å": 2.36}, "Ru": {"count": 6, "shortest_Å": 2.53, "mean_Å": 2.82}}, "charge_e": -0.26, "volume_Å³": 18.5, "moment_μB": 0.0, "atoms_near": "B 0.33 0.23 -2.10; Ru -1.03 -1.51 1.76; B 2.37 0.51 0.89; Ru 1.66 1.65 -1.19; Ru -1.62 -1.92 -0.89; Ru 0.84 1.90 1.72; B -0.53 1.86 -1.92; B 1.06 -2.08 1.83; Ru -1.59 0.81 2.58; Ru -0.15 3.24 -0.34; Ru -1.66 0.08 -2.82; B -3.00 1.27 0.76; Ru 0.85 -0.38 3.28; Ru 0.09 -3.55 0.55; Ru 2.14 -2.73 -0.94"}, "moving_most_across_the_top": "the guest", "at_the_end": {"neighbours": {"B": {"count": 3, "shortest_Å": 2.21, "mean_Å": 2.3}, "Ru": {"count": 11, "shortest_Å": 2.72, "mean_Å": 2.89}}, "charge_e": -0.33, "volume_Å³": 16.6, "moment_μB": 0.0}, "jump_Å": 2.44, "neighbours_left_behind": 6, "other_atoms_that_moved_over_1_Å": [], "band": [[0.0, 0.0], [0.1, 0.05], [0.4, 0.29], [0.7, 0.59], [1.1, 0.73], [1.5, 0.65], [2.0, 0.37], [2.2, 0.3], [2.3, 0.23], [2.4, 0.22], [2.4, 0.21]], "moved_with_spin": false, "rise_in_the_cell's_pressure_from_start_to_top_GPa": 0.34, "estimated_change_at_a_relaxed_volume_eV": {"barrier": 0.0}}, "notes_on_the_results": {"doubts": ["At the start, a host atom lies over 1 Å from its place in the hop of the host's own atom.", "At the end, a host atom lies over 1 Å from its place in the hop of the host's own atom."]}}], "run_times": ["r²SCAN relaxations and elastic bands in our DFT code, for a hop into a vacancy, 4 runs (107 atoms): 33 to 49 s each on one H200.", "searches for lower electronic states, and single points in r²SCAN, PBEsol and RPBE, in our DFT code, 4 runs (107 atoms): 2,518 to 3,201 s each on 16 vCPUs (AMD EPYC, Intel Xeon).", "a search for paths on the learned potential PET-MAD-S 1.6, 4 runs (107 atoms): 71 to 618 s each on 4 vCPUs (AMD EPYC, Intel Xeon).", "r²SCAN relaxations and elastic bands in our DFT code, for a hop into a vacancy, 4 runs (107 atoms): 29 to 42 s each on one H100.", "searches for lower electronic states, and single points in r²SCAN, PBEsol and RPBE, in our DFT code, 9 runs (107 to 108 atoms): 31 to 117 s each on one H100.", "r²SCAN relaxations in our DFT code, of a guest on the host's site, 4 runs (108 atoms): 153 to 331 s each on 8 vCPUs (AMD EPYC 9755).", "r²SCAN relaxation of an element's crystal in our DFT code, 2 runs (1 to 2 atoms): 7 to 12 s each on 8 vCPUs (AMD EPYC).", "PBEsol relaxation of an element's crystal in our DFT code, 2 runs (1 to 2 atoms): 7 to 9 s each on 8 vCPUs (AMD EPYC).", "RPBE relaxation of an element's crystal in our DFT code, 2 runs (1 to 2 atoms): 7 to 8 s each on 8 vCPUs (AMD EPYC).", "searches for lower electronic states, and single points in r²SCAN, PBEsol and RPBE, in our DFT code, 2 runs (108 atoms): 33 to 41 s each on one H200."]}